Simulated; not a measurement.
{"film": "WSi2", "face": "tetragonal WSi₂(112)", "precursor": "WF6", "co_reactants": ["SiH2I2"], "about": "A calculated cycle of thermal atomic layer deposition (ALD), in growth on one face of the film itself, so it says nothing of nucleation on another material. Its values are calculated, and use a measurement only where they say so. The precursor and the process may never have been tried, and volatility wasn't calculated. * marks an adsorbed species, (g) a gas and (s) a solid. Formulas show which atoms are joined, and no multiple bonds.", "caveat": "In rev-vdW-DF2's tests of this slab with Cl, CO and an adatom, a finer k-mesh than the energies' moved an energy of adsorption by up to 0.005 eV (0.3%), a wider cell (where the site was the same) by 0.04 eV (2.4%), and more held layers by 0.09 eV (5.5%), where the percentages are of those energies' mean size. Its outer atoms shift off their symmetric places, in patterns that lie within 0.02 eV a cell of one another. The film is taken to be this form of the crystal, though it may grow in another, or be amorphous.", "series": ["Thermal ALD on tetragonal WSi₂(112) with SiH2I2, in which the metal's precursor changes", "Thermal ALD on tetragonal WSi₂(112) from WF6, in which the co-reactant changes", "Thermal ALD from WF6 and SiH2I2, in which the film or its face changes"], "conditions": "WF6 at 10 Pa for 2 s, then SiH2I2 at 100 Pa for 10 s, each followed by 5 s in vacuum.", "method": {"slab": "The slab was cut from the crystal at rev-vdW-DF2's lattice (a = 3.226, c = 7.858 Å), and is 8.4 Å thick, with its lowest 57% of atoms held and Si outermost. In rev-vdW-DF2 it had the lowest surface energy of 19 endings of 9 low-index faces that aren't polar, each in its smallest cell, at chemical potentials midway between those of the film's equilibria with its two neighbouring solids.", "dft": "Plane-wave PAW DFT in our DFT code. Each adsorbed fragment and each step was calculated alone on a slab about 11 to 14 Å wide. Learned potentials proposed poses and paths, and rev-vdW-DF2 gave the structures and the adsorbates' harmonic vibrations. r²SCAN+rVV10, optB88-vdW and RPBE are single points on those. optB88-vdW is close kin to rev-vdW-DF2, so their agreement shows little. RPBE has no dispersion, and can leave a molecule unbound on those structures, which acts as a false barrier to its landing, so its kinetics means little for bulky precursors.", "network": "The steps were listed by rule: the loss of each ligand, the scissions of small fragments, chosen transfers of H and of ligands, and the ways to volatile products. A step outside that list may be faster. A metal complex or silane that any of our cycles doses is taken only in the pose in which it lands, even where a step makes it on the face. Some have a form that is lower by 0.2 to about 2 eV, so such a step can be far too slow.", "rates": "Harmonic transition-state theory, on the adsorbates' own modes less a saddle's lowest, with those under 50 cm⁻¹ raised to that, and ideal gases with their full entropy. There's no tunnelling, and equivalent paths count once. Diffusion and a molecule's landing in its adsorbed state are assumed to have no barrier. An atom joins or leaves a solid, with no barrier, as a bare adatom. On a flat face a lone one usually lies well above the solid, so the last ligand may leave more easily at a real step or island. A metal atom can also do so with one of the face's O, as at a kink, and in a further run with one halogen. Either can give etching, which may or may not be real. Where DFT's layers of a compound film's own elements, or of Al or Zn, gather into islands, atoms also pass straight between those and the solids, which can speed etching as well as growth, though a step's values are a lone adatom's. Other atoms first have to leave theirs.", "simulation": "Our own mean-field rate equations, with 15 sites a nm² and nothing fitted to measurements, ran from the clean face for up to 100 cycles. Residues can go on building up for thousands, so even a growth that isn't marked as still changing may later fall, or stop. By-products never return, one with a metal, Si or B but no C or H leaves no faster than its vapour pressure in that functional allows (where it isn't also a reactant, and the calculated solids and 100 Pa of O2 can make it up; RPBE's is often many powers of ten above the others', and can give false etching), and the face keeps its structure. In a cycle, residues stay on top and block the face, and a solid that their chemical potentials favour is only noted. The precursor was also run by itself, on the steps that all its cycles on this face share, and once more with its metal's carbides, nitrides, oxides and phosphides free to grow and one atomic layer of the film within reach. Any carbon of its own can also become graphite, with no barrier, in a third such run, and in no other. In those three its own O, and its N except on a nitride, are crowded as its other fragments are. No other solid has a surface of its own, so the model can miss the growth of an oxide that ends a real window. The cycles ended sooner only where they repeated exactly, or were very slow to integrate. Any others are marked as still changing if their deposit varied by over 5% plus 0.005 atoms a nm² in the last 30, unless they swing. A swing's mean can depend on the time steps. The metal and each calculated compound of the film's two elements can grow, with no barrier to nucleation or to mixing, though a bare metal atom reaches a compound only through its pure solid, and one atomic layer of the earlier film can react in each cycle, or in the whole of a reactant's run by itself. Many windows rest on that depth. Si or B that nothing takes up stays adsorbed, so its dose limits itself by assumption. Bare foreign adatoms that are under 1e-20 a site name no solid, unless the face also holds islands of them, or bare carbon chains. A gas whose solids weren't calculated is assumed to have another halide's vapour pressure: WI3 takes WCl3's and WI4 takes WCl4's. In rev-vdW-DF2 at 300 °C, 37 pairs of one metal's like chlorides, bromides and iodides, of which at least one was under 100 Pa, differed by a mean 0.8 powers of ten (6% of the free energy of vaporisation), and Mo's and Rh's fluorides by up to 4.", "crowding": "A fragment's binding weakens as in DFT's layers of it, or of one with the same two or more atoms other than H, and steeply beyond the densest, which a small cell can make too sharp for a large ligand. Any other, and NH3, is raised by the layer's spreading pressure times its van der Waals footprint, and if it's volatile by at most its binding. Any attraction in DFT's layers is left out, unless single atoms gather into islands. A gas with a calculated vapour pressure counts as volatile above 1e-4 Pa, a sharp switch that can itself start or stop the growth. Only this cycle's own layers lend their curves, so another cycle on this face may crowd the same fragment differently. A molecule that may lie on top of the layer takes almost no room, so one that evaporates slowly can pile up past a layer. A metal complex's saddle is raised as its reactants are, and any other by the mean of its two sides. There are no hydrogen bonds between unlike species, so NH3 and H2O are hindered too much. In 5678 of our rev-vdW-DF2 calculations of a fragment or a saddle in a layer of another, made after this rule was chosen, the mean rise was 0.52 eV, and 0.80 eV by this rule, whose mean error was 0.50 eV (77% of the rises' mean size). 40% of those layers were of O, CO, Cl or F, and 75% on pure metals. A full layer can jam, since a step's products need their whole size in it, which can give a false lack of growth. Growth can be very sensitive to those sizes: making one residue 7% smaller cut one cycle's a hundredfold, and giving fragments that differ only in H their own sizes, in place of one, moved some onsets by over 200 K, in several functionals alike. The model also assumes that H crowds only H, that bare metal atoms crowd only each other, that a co-reactant's own O, N, halogen, Si, B, Al or Zn species crowd only each other (but for O beside a halide or oxide precursor), and that all the rest crowd each other. In DFT's layers those groups do crowd each other. The assumption stands in for a real layer's defects and for reactions on top of it, so the groups' amounts can add up to more than a real face holds. One further run has a single group."}, "checks_against_measurements": ["This model missed our pass mark against published processes (70% of each outcome right, and temperatures within 50 K, better than guessing their median and 75% in order). So did an earlier version, whose cases guided its changes. It ran at its own doses, on flat faces, and is fitted to no case, but wasn't built blind to any. Growth counted, self-limited or not, at any temperature that the paper tried, unless one foreign solid stayed favoured. The figures are rev-vdW-DF2's. Its new cases are too few for a pass. Of 6 processes that grew the metal, it grew it in 3, but all of those are just old cases with one more dose. In 6 that grew an oxide or a nitride, it grew no metal, but nothing else either. For 7 precursors, its temperatures of decomposition were a mean 219 K from the published ones (42% of the absolute temperature; +162 K with its sign), or 120 K (23%; +40 K) if their carbon can become graphite, against 85 K for guessing their median. Many of the published ones are only upper bounds, and one is disputed. On the old cases, which are no test of the changes, it grew the metal in 19 of the 24 that did (RPBE in 4, and rev-vdW-DF2 in 2 if every adsorbate crowds every other), and wrongly in 3 of the 11 that didn't. It was off by 78 K (16%; +58 K) in 18 lowest reported temperatures of growth, against 47 K for guessing, and by 267 K (50%; +255 K) in 8 of decomposition, or 126 K (24%; +37 K) with graphite, against 86 K. Temperatures outside 50 to 650 °C count as those ends, and without graphite 9 of the 15 precursors didn't decompose below 650 °C. Most of the processes that grew the metal burn the ligands of Ru, Rh or Ir, and none confirms the model's growth from a chloride, or of a silicide or an aluminide.", "Every one was too far uphill in every method, so the methods' spread doesn't show this error. VASP repeated three of them in all but RPBE, and was a further 0.05 to 0.36 eV uphill (2% to 13% of the error). In rev-vdW-DF2, 93 differences between them of over 0.3 eV (5.1 on average) were 15% off, and 95% had the right sign. So rev-vdW-DF2 missed our pass mark (0.5 eV and 15%). For 3 that burn two precursors' ligands, the mean absolute error was 5.53 eV (8.9% of the mean size) in rev-vdW-DF2, 4.46 (7.1%) in r²SCAN+rVV10, 5.67 (9.1%) in optB88-vdW and 4.88 (7.8%) in RPBE. So rev-vdW-DF2 missed our pass mark (the same).", "Against 15 barriers of small molecules on Ru, Rh, Ir and NiAl, derived from measurements (three are those of functionals that match molecular beams, one of them RPBE), the mean absolute error was 0.41 eV (46% of the mean size) in rev-vdW-DF2, 0.50 (55%) in r²SCAN+rVV10, 0.35 (39%) in optB88-vdW and 0.16 (18%) in RPBE. On average rev-vdW-DF2 put the 7 from the gas 0.56 eV (77%) too low, the 5 splittings on the surface 0.29 eV (31%) too low and the 3 recombinations 0.28 eV (22%) too high. In rev-vdW-DF2, 29 differences between them of over 0.2 eV (0.87 on average) were 58% off, and 86% had the right sign. So rev-vdW-DF2 missed our pass mark (0.2 eV and 25%, with differences under 50% off and 85% right in sign). RPBE met it. Trends between faces are barely tested. No measured case had a halogen, a precursor or a large ligand, or was on Mo or a silicide.", "Against 9 binding energies of H, O and small molecules on Ru, Rh and Ir, derived from measurements, the mean absolute error was 0.33 eV (29% of the mean size) in rev-vdW-DF2, 0.49 (43%) in r²SCAN+rVV10, 0.33 (29%) in optB88-vdW and 0.29 (25%) in RPBE. In rev-vdW-DF2, all of them were too strong. RPBE's error is mostly that of NH₃ and two alkanes, which it binds too weakly or not at all. In rev-vdW-DF2, 7 differences between them of over 0.2 eV (0.61 on average) were 25% off, and 100% had the right sign. So rev-vdW-DF2 missed our pass mark (0.2 eV and 25%, with differences under 50% off and 85% right in sign). Trends between faces are barely tested. No measured case had a halogen, a precursor or a large ligand, or was on Mo or a compound."], "this_network": {"fragments": 50, "steps": {"with a saddle": 59, "with no saddle on their lowest proposed path": 6, "with an estimated top": 3, "dropped, since a fragment of theirs falls apart by itself": 1, "left out for want of a value": 1}, "layers": 8, "left_out": ["SiFI3* → SiI3* + F*"]}, "how_steps_are_given": "Each functional's list is the reaction energy and the barrier (electronic, in eV), and log10 of the rate constant per second at 200, 300 and 400 °C. All are for the bare face, and count from reactants that lie apart, so crowding changes them. A rate is the constant times each reactant's coverage, and a landing's is for one site at its dose's pressure. The bonds and the prefactor are rev-vdW-DF2's, and the prefactor goes with the electronic barrier at 300 °C. The lists of fastest steps rank only scissions, chosen transfers and desorption, and not additions or most other reverse steps, which may be faster.", "cycle": {"simulation": "rev-vdW-DF2's at 350 °C", "outcome": "self-limited growth, off the film's composition", "its last cycle's balance for each W atom, to two figures, without traces but with side reactions, which an endless supply of gas can make huge": "1.1 WF6(g) + 1.7 SiH2I2(g) → W(s) + 0.067 WF5(g) + 1.1 SiF4(g) + 0.47 SiF3I(g) + 0.17 SiF2(g) + 0.61 H2(g) + 0.38 I2(g) + 2.2 HI(g)", "route": "One closed route along that cycle's net flows, for one unit of W. Others run beside it, so its net reaction needn't be the balance.", "net": {"reaction": "WF6(g) + 3/2 SiH2I2(g) → W(s) + 3/2 SiF4(g) + 3 HI(g)", "electronic energy, and free energy at 200, 300 and 400 °C with each gas at 1 bar, in eV": {"rev-vdW-DF2": [-2.97, -4.19, -4.42, -4.65], "r²SCAN+rVV10": [-3.27, -4.49, -4.72, -4.95], "optB88-vdW": [-2.75, -3.97, -4.2, -4.43], "RPBE": [-2.63, -3.85, -4.08, -4.31]}, "agreement": "The functionals agree on the sign at 300 °C, where they differ by up to 0.64 eV, or 15% of its mean size.", "by_other_methods": {"about": "Enthalpy at 298 K, partly from measurement. The gases and the solid's free atoms are in each method, in Gaussians, with rev-vdW-DF2's vibrations. The atoms condense by their elements' measured enthalpies of sublimation (CRC Handbook, 2000), and a compound forms from its elements in rev-vdW-DF2. It has no spin–orbit coupling, whose lowering of a heavy atom would put deposition further downhill. No rate or simulation uses it. Against the tabulated enthalpies of 12 reductions of gaseous halides and oxides by H₂, the mean absolute error was 0.46 eV (20% of the mean size) in ωB97M-V, 0.55 (23%) in ωB97M(2) and 0.35 (15%) in CCSD(T). So ωB97M-V missed our pass mark (0.5 eV and 15%). On the 26 reactions by which the slabs' methods were checked, the mean absolute error was 0.72 eV (21% of the mean size) in ωB97M-V, 0.85 (25%) in ωB97M(2) and 0.32 (9.4%) in CCSD(T). On the 3 that burn ligands, the mean absolute error was 1.68 eV (2.7% of the mean size) in ωB97M-V, 1.68 (2.7%) in ωB97M(2) and 0.32 (2.1%) in CCSD(T) (on the 1 that gave a value). No scored case had Rh or Ir.", "enthalpy_at_25_°C_eV": {"CCSD(T)": -4.54, "ωB97M-V": -4.38, "ωB97M(2)": -3.84}}}, "doses": [{"dose": "WF6", "sum": "WF6(g) → W(s) + 6 F*", "steps": [{"step": "WF6(g) → WF6*", "rev-vdW-DF2": [-0.97, 0.0, 3.7, 3.6, 3.6], "r²SCAN+rVV10": [-1.44, 0.0, 3.7, 3.6, 3.6], "optB88-vdW": [-1.13, 0.0, 3.7, 3.6, 3.6], "RPBE": [0.0, 3.7, 3.4, 3.3]}, {"step": "WF6* → WF5* + F*", "rev-vdW-DF2": [-1.27, 0.08, 10.7, 10.9, 11.0], "r²SCAN+rVV10": [-1.25, 0.08, 10.7, 10.9, 11.0], "optB88-vdW": [-1.22, 0.11, 10.4, 10.6, 10.8], "RPBE": [-1.07, 0.29, 8.6, 9.1, 9.5], "bonds_at_the_saddle": "W–F 2.27 Å", "log10_prefactor": 11.6}, {"step": "WF5* → WF4* + F*", "note": "In DFT further bonds parted beyond its top.", "rev-vdW-DF2": [-0.78, 0.06, 12.2, 12.3, 12.4], "r²SCAN+rVV10": [-0.75, 0.11, 11.7, 11.9, 12.0], "optB88-vdW": [-0.77, 0.06, 12.2, 12.3, 12.4], "RPBE": [-0.89, 0.11, 11.7, 11.9, 12.0], "bonds_at_the_saddle": "W–F 2.63 Å", "log10_prefactor": 12.8}, {"step": "WF4* → WF3* + F*", "note": "Its lowest proposed path had no saddle. Any further barrier is the height of a pose on that path over the lowest one.", "rev-vdW-DF2": [-1.21, 0.0, 13.0, 13.1, 13.1], "r²SCAN+rVV10": [-1.41, 0.0, 13.0, 13.1, 13.1], "optB88-vdW": [-1.09, 0.0, 13.0, 13.1, 13.1], "RPBE": [-1.09, 0.0, 13.0, 13.1, 13.1], "log10_prefactor": 13.1}, {"step": "WF3* → WF2* + F*", "note": "In DFT further bonds parted beyond its top.", "rev-vdW-DF2": [-1.34, 0.03, 12.5, 12.5, 12.6], "r²SCAN+rVV10": [-1.37, 0.07, 12.1, 12.2, 12.3], "optB88-vdW": [-1.34, 0.02, 12.6, 12.6, 12.7], "RPBE": [-1.55, 0.0, 12.8, 12.8, 12.8], "bonds_at_the_saddle": "W–F 2.59 Å", "log10_prefactor": 12.8}, {"step": "WF2* → WF* + F*", "rev-vdW-DF2": [-1.3, 0.04, 11.9, 12.0, 12.0], "r²SCAN+rVV10": [-1.45, 0.03, 11.9, 12.0, 12.0], "optB88-vdW": [-1.3, 0.04, 11.8, 11.9, 12.0], "RPBE": [-1.38, 0.05, 11.8, 11.9, 11.9], "bonds_at_the_saddle": "W–F 2.00 Å", "log10_prefactor": 12.3}, {"step": "WF* → W* + F*", "rev-vdW-DF2": [0.49, 1.04, 1.4, 3.3, 4.7], "r²SCAN+rVV10": [0.5, 1.09, 0.9, 2.9, 4.3], "optB88-vdW": [0.48, 1.05, 1.3, 3.3, 4.6], "RPBE": [0.56, 1.16, 0.1, 2.3, 3.8], "bonds_at_the_saddle": "W–F 2.10 Å", "log10_prefactor": 12.5}, {"step": "W* → W(s)", "reaction_energy_eV": {"rev-vdW-DF2": -1.45, "r²SCAN+rVV10": -1.53, "optB88-vdW": -1.44, "RPBE": -1.31}}]}, {"dose": "SiH2I2", "sum": "3/2 SiH2I2(g) + 6 F* → 3/2 SiF4(g) + 3 HI(g)", "steps": [{"step": "SiH2I2(g) → SiH2I2*", "times": "3/2", "rev-vdW-DF2": [-0.63, 0.0, 4.7, 4.6, 4.6], "r²SCAN+rVV10": [-0.66, 0.0, 4.7, 4.6, 4.6], "optB88-vdW": [-0.7, 0.0, 4.7, 4.6, 4.6], "RPBE": [0.18, 0.18, -1.7, -1.1, -0.7]}, {"step": "SiH2I2* → SiHI2* + H*", "times": "3/2", "rev-vdW-DF2": [-1.31, 0.18, 11.1, 11.3, 11.5], "r²SCAN+rVV10": [-1.46, 0.25, 10.4, 10.8, 11.1], "optB88-vdW": [-1.31, 0.22, 10.7, 11.0, 11.2], "RPBE": [-1.27, 0.28, 10.1, 10.5, 10.8], "bonds_at_the_saddle": "Si–H 1.58 Å", "log10_prefactor": 13.0}, {"step": "SiHI2* → SiI2* + H*", "times": "3/2", "note": "Its lowest proposed path had no saddle. Any further barrier is the height of a pose on that path over the lowest one.", "rev-vdW-DF2": [-0.42, 9.5, 9.9, 10.3], "r²SCAN+rVV10": [-0.5, 0.31, 8.9, 9.4, 9.8], "optB88-vdW": [-0.34, 0.38, 8.1, 8.8, 9.3], "RPBE": [-0.28, 0.48, 7.1, 8.0, 8.6], "log10_prefactor": 12.2}, {"step": "SiI2* → SiI* + I*", "times": "3/2", "rev-vdW-DF2": [-0.32, 0.05, 11.8, 11.9, 11.9], "r²SCAN+rVV10": [-0.39, 0.1, 11.2, 11.4, 11.5], "optB88-vdW": [-0.32, 0.07, 11.5, 11.6, 11.7], "RPBE": [-0.49, 0.06, 11.6, 11.8, 11.8], "bonds_at_the_saddle": "Si–I 2.63 Å", "log10_prefactor": 12.3}, {"step": "SiI* + F* → SiFI*", "times": "3/2", "rev-vdW-DF2": [0.31, 1.03, 2.0, 3.8, 5.2], "r²SCAN+rVV10": [0.35, 1.19, 0.3, 2.5, 4.0], "optB88-vdW": [0.3, 1.05, 1.8, 3.7, 5.1], "RPBE": [0.41, 1.17, 0.5, 2.7, 4.2], "bonds_at_the_saddle": "F–Si 1.86 Å", "log10_prefactor": 12.9}, {"step": "SiFI* + F* → SiF2I*", "times": "3/2", "rev-vdW-DF2": [0.28, 0.63, 5.6, 6.8, 7.6], "r²SCAN+rVV10": [0.36, 0.74, 4.4, 5.8, 6.7], "optB88-vdW": [0.21, 0.65, 5.4, 6.6, 7.4], "RPBE": [0.12, 0.76, 4.2, 5.6, 6.6], "bonds_at_the_saddle": "Si–F 1.76 Å", "log10_prefactor": 12.3}, {"step": "SiF2I* → SiF2* + I*", "times": "3/2", "rev-vdW-DF2": [-0.38, 0.06, 11.6, 11.7, 11.7], "r²SCAN+rVV10": [-0.48, 0.01, 12.1, 12.1, 12.1], "optB88-vdW": [-0.32, 0.15, 10.6, 10.9, 11.1], "RPBE": [-0.24, 0.36, 8.4, 9.1, 9.5], "bonds_at_the_saddle": "Si–I 3.08 Å", "log10_prefactor": 12.2}, {"step": "SiF2* + F* → SiF3*", "times": "3/2", "rev-vdW-DF2": [0.06, 0.45, 7.5, 8.4, 9.0], "r²SCAN+rVV10": [0.14, 0.52, 6.7, 7.7, 8.4], "optB88-vdW": [0.01, 0.47, 7.3, 8.2, 8.8], "RPBE": [-0.12, 0.56, 6.4, 7.4, 8.1], "bonds_at_the_saddle": "Si–F 1.70 Å", "log10_prefactor": 12.3}, {"step": "SiF3* + F* → SiF4*", "times": "3/2", "note": "Its top is the highest of several saddles.", "rev-vdW-DF2": [1.05, -8.7, -5.1, -2.6], "r²SCAN+rVV10": [1.12, 2.08, -10.2, -6.3, -3.6], "optB88-vdW": [1.05, 1.95, -8.7, -5.1, -2.6], "RPBE": [1.0, 2.32, -12.6, -8.4, -5.4], "bonds_at_the_saddle": "Si–F 1.84 Å", "log10_prefactor": 12.0}, {"step": "SiF4* → SiF4(g)", "times": "3/2", "rev-vdW-DF2": [0.21, 0.21, 13.0, 13.1, 13.1], "r²SCAN+rVV10": [12.5, 12.8, 13.0], "optB88-vdW": [0.29, 0.29, 12.3, 12.6, 12.8], "RPBE": [-0.08, 0.0, 13.0, 13.1, 13.1], "log10_prefactor": 15.0}, {"step": "H* + I* → HI*", "times": "3", "rev-vdW-DF2": [1.86, 1.86, -6.0, -2.6, -0.3], "r²SCAN+rVV10": [2.08, 2.08, -8.0, -4.3, -1.7], "optB88-vdW": [1.89, 1.93, -6.7, -3.3, -0.8], "RPBE": [1.87, 1.95, -6.9, -3.4, -1.0], "bonds_at_the_saddle": "I–H 1.79 Å", "log10_prefactor": 13.7}, {"step": "HI* → HI(g)", "times": "3", "rev-vdW-DF2": [0.34, 0.34, 11.5, 12.0, 12.3], "r²SCAN+rVV10": [0.36, 0.36, 11.3, 11.8, 12.2], "optB88-vdW": [0.37, 0.37, 11.2, 11.7, 12.1], "RPBE": [-0.03, 0.0, 13.0, 13.1, 13.1], "log10_prefactor": 15.0}]}]}, "competing_reactions": {"fastest_steps_of_each_reactant_and_ligand": {"WF6*": [{"step": "WF6* → WF5* + F*", "values": "as above"}, {"step": "WF6* → WF6(g)", "rev-vdW-DF2": [0.97, 0.97, 5.4, 7.1, 8.2], "r²SCAN+rVV10": [1.44, 1.44, 0.4, 3.0, 4.7], "optB88-vdW": [1.13, 1.13, 3.7, 5.7, 7.0], "RPBE": [13.0, 13.1, 13.1], "log10_prefactor": 15.6}, {"step": "WF6* + SiI3* → WF5* + SiFI3*", "note": "Its top is the highest of several saddles. In DFT further bonds parted beyond its top.", "rev-vdW-DF2": [0.18, 0.87, 3.0, 4.7, 5.8], "r²SCAN+rVV10": [0.36, 1.24, -0.9, 1.4, 3.0], "optB88-vdW": [0.24, 0.85, 3.3, 4.9, 6.0], "RPBE": [0.44, 1.17, -0.1, 2.0, 3.6], "bonds_at_the_saddle": "W–F 2.06 Å, F–Si 2.35 Å", "log10_prefactor": 12.3}], "SiH2I2*": [{"step": "SiH2I2* → SiH2I2(g)", "rev-vdW-DF2": [0.63, 0.63, 10.7, 11.7, 12.3], "r²SCAN+rVV10": [0.66, 0.66, 10.4, 11.4, 12.1], "optB88-vdW": [0.7, 0.7, 9.9, 11.0, 11.8], "RPBE": [-0.18, 0.0, 13.0, 13.1, 13.1], "log10_prefactor": 17.2}, {"step": "SiH2I2* → SiH2I* + I*", "rev-vdW-DF2": [-1.4, 0.16, 11.1, 11.4, 11.6], "r²SCAN+rVV10": [-1.54, 0.23, 10.4, 10.8, 11.1], "optB88-vdW": [-1.41, 0.21, 10.6, 10.9, 11.2], "RPBE": [-1.44, 0.33, 9.4, 9.9, 10.3], "bonds_at_the_saddle": "Si–I 2.55 Å", "log10_prefactor": 12.8}, {"step": "SiH2I2* → SiHI2* + H*", "values": "as above"}]}, "the_precursor_alone": {"about": "One dose and purge of the precursor on the clean face at 400 °C, in rev-vdW-DF2's simulation.", "gases_given_off_less_taken_up_per_nm2": {"WF6(g)": -7.7, "SiF4(g)": 5.5, "SiF2(g)": 4.5, "WF5(g)": 0.24}, "left_on_each_nm2": {"F*": 14}, "one_of_its_routes": "WF6(g) → W(s) + 6 F*", "steps": [{"step": "WF6(g) → WF6*", "values": "as above"}, {"step": "WF6* → WF5* + F*", "values": "as above"}, {"step": "WF5* → WF4* + F*", "values": "as above"}, {"step": "WF4* → WF3* + F*", "values": "as above"}, {"step": "WF3* → WF2* + F*", "values": "as above"}, {"step": "WF2* → WF* + F*", "values": "as above"}, {"step": "WF* → W* + F*", "values": "as above"}, {"step": "W* → W(s)", "values": "as above"}]}, "by_thermodynamics": {"about": "Each reactant's most favourable overall reaction by itself or with the film, whatever its rate, among the calculated solids and this network's gases, by rev-vdW-DF2's free energy at 300 °C.", "WF6": {"reaction": "3/4 WSi2(s) + WF6(g) → 7/4 W(s) + 3/2 SiF4(g)", "electronic energy, and free energy at 200, 300 and 400 °C with each gas at 1 bar, in eV": {"rev-vdW-DF2": [-3.95, -4.28, -4.35, -4.42], "r²SCAN+rVV10": [-4.36, -4.69, -4.76, -4.83], "optB88-vdW": [-4.1, -4.43, -4.5, -4.57], "RPBE": [-3.77, -4.1, -4.17, -4.24]}, "agreement": "The functionals agree on the sign at 300 °C, where they differ by up to 0.59 eV, or 13% of its mean size."}, "SiH2I2": {"reaction": "SiH2I2(g) → 1/2 Si(s) + 1/2 SiI4(g) + H2(g)", "electronic energy, and free energy at 200, 300 and 400 °C with each gas at 1 bar, in eV": {"rev-vdW-DF2": [-0.11, -0.29, -0.32, -0.35], "r²SCAN+rVV10": [-0.06, -0.24, -0.27, -0.3], "optB88-vdW": [-0.1, -0.27, -0.3, -0.34], "RPBE": [0.06, -0.11, -0.14, -0.17]}, "agreement": "The functionals agree on the sign at 300 °C, where they differ by up to 0.18 eV, or 70% of its mean size."}}, "decomposition_in_the_gas": {"method": "Single points in Gaussian bases in our DFT code, on PBE0-D3(BJ) structures, for the single steps that a search with the learned potential OrbMol-v2 found likeliest. Saddles have transition-state theory's rates, and bonds that break without one a ceiling, from rejoining at every collision. The rates are for 10 Pa of the vapour in 100 Pa of N2, and are forward ones alone, so less is lost where the products rejoin. Surfaces, chains and routes of several steps aren't counted, and can be far faster. Against 5 measured rates of silanes' and aluminium alkyls' eliminations at high pressure, the rates were off by a mean factor of 18.1 in ωB97M-V, 19.8 in PBE0-D3(BJ) and 86.0 in r²SCAN-D4. As free-energy barriers, in ωB97M-V, 8 differences between them of over 0.2 eV (0.68 on average) were 29% off, and 100% had the right sign. So ωB97M-V missed our pass mark (tenfold, with differences under 50% off and 85% right in sign). No transition metal's rate was checked, nor the slowing at low pressure. These rates aren't in the simulation.", "WF6": {"fastest_at_400_°C": "WF6 → WF5 + F", "log10 of a ceiling on the calculated channels' forward rate per second at 200, 300 and 400 °C": {"ωB97M-V": [-33.5, -24.4, -18.0], "PBE0-D3(BJ)": [-33.9, -24.7, -18.2], "r²SCAN-D4": [-38.8, -28.7, -21.6], "ωB97M(2)": [-34.9, -25.5, -18.9], "CCSD(T)": [-35.2, -25.7, -19.1]}}, "SiH2I2": {"fastest_at_400_°C": "SiH2I2 → SiHI + HI", "log10 of the calculated channels' forward rate per second at 200, 300 and 400 °C": {"ωB97M-V": [-13.2, -8.7, -5.7], "PBE0-D3(BJ)": [-14.2, -9.5, -6.2], "r²SCAN-D4": [-14.1, -9.3, -6.1], "ωB97M(2)": [-13.8, -9.3, -6.1], "CCSD(T)": [-13.5, -9.0, -5.8]}}}}, "simulated_growth": {"about": "Simulated every 25 °C. Growth is the metal's atoms a nm² in the last cycle, and counts from 0.15. It's unlimited, as in chemical vapour deposition, if it's over 30 or if a dose of the precursor by itself still deposits over a quarter as much after 200 to 1,900 s of it, on the shared steps, which lack any traps or routes that this cycle's add. That deposit may then still be changing, by tenfold or more. What one reactant deposits otherwise is named at about that share, and etching is a net loss of the metal. Such rates assume an endless supply of gas. Self-limited growth needn't be saturated, since the cycle may clear the residues that stop a reactant by itself. A window is where growth is self-limited, the metal's share of the deposit is within 9 at.% of the film's, the precursor doesn't go on depositing with its residues, and no foreign solid is named. One is named only if it's favoured at the end of every dose (in unlimited growth, of the precursor's), among the elements and the incomplete set of compounds, nearly all binary, that were calculated. The face also has to hold over one atom a nm² of each of its foreign elements, even if only in whole ligands, so a solid may be favoured within a window too. Of several, the one that gains most for each of its atoms is named, though another may be more stable. Where the cycles swing, and no solid passes that test in all of them, one that passes it in over half of them is named. All four functionals put every checked deposition from a halide, a carbonyl or RuO4 too far uphill, by about half of its enthalpy's mean size, so a lack of growth, or etching, may be false even where they agree.", "doubt": "Near or below the simulated amounts of F* and I*, DFT's layers rebuild the face or react, so their saturation is unsure, and a real face may go on reacting.", "rev-vdW-DF2": {"outcomes": {"50 to 275 °C": "no growth of WSi2", "300 to 400 °C": "self-limited growth, off the film's composition", "425 °C": "self-limited growth, off the film's composition; a dose converts or removes nearly all of the main solid within reach, so the amounts may depend on that assumed depth", "450 to 650 °C": "self-limited growth; a dose converts or removes nearly all of the main solid within reach, so the amounts may depend on that assumed depth"}, "°C": [100, 150, 200, 250, 300, 350, 400], "W in a cycle": [0, 0, 0, 0.024, 0.22, 0.92, 2.8], "Si in a cycle": [0, 0, -0.0055, 0, 0, 0, 0.57], "W from the precursor alone": [0.0092, 0.019, 0.029, 0.0075, 0, 0, -0.0064], "still_changing_in_the_last_cycle": "200 °C", "earlier_cycles_that_did_grow_where_the_last_doesn't,_if_ten_or_more": {"200 °C": 13, "225 °C": 15}, "where_the_layer_swings_from_cycle_to_cycle_so_that_the_last_ones'_mean_is_given": "475 °C", "at_275_°C_where_the_cycles_give_no_growth": {"left_on_each_nm2": {"F*": 16, "I*": 3.9, "H*": 1.2, "WI3*": 0.47}, "most_limiting_step": "H* + I* → HI*, in the dose and purge of SiH2I2. Its barrier on the bare face is 1.86 eV. Made ten times faster both ways, it raises the growth a few cycles later from 0.083 to 0.25, the most of 20 tried that pile up no residue. Over the last 20 of 200 more cycles the mean growth is 0.28 with that haste, and 0.083 without."}}, "r²SCAN+rVV10": {"outcomes": {"50 to 350 °C": "no growth of WSi2", "375 to 475 °C": "self-limited growth, off the film's composition", "500 °C": "self-limited growth, off the film's composition; a dose converts or removes nearly all of the main solid within reach, so the amounts may depend on that assumed depth", "525 to 650 °C": "self-limited growth; a dose converts or removes nearly all of the main solid within reach, so the amounts may depend on that assumed depth"}, "°C": [100, 150, 200, 250, 300, 350, 400], "W in a cycle": [0, 0, 0, 0.011, 0.006, 0.1, 0.59], "Si in a cycle": [0, 0, -0.0069, -0.022, 0, 0, 0], "W from the precursor alone": [0.013, 0, 0.0054, 0.021, 0, 0, 0], "still_changing_in_the_last_cycle": "250 °C", "earlier_cycles_that_did_grow_where_the_last_doesn't,_if_ten_or_more": {"275 °C": 17}, "where_the_layer_swings_from_cycle_to_cycle_so_that_the_last_ones'_mean_is_given": "550 °C", "at_350_°C_where_the_cycles_give_no_growth": {"left_on_each_nm2": {"F*": 16, "I*": 3.4, "H*": 1.1, "WI3*": 0.6}, "most_limiting_step": "H* + I* → HI*, in the dose and purge of SiH2I2. Its barrier on the bare face is 2.08 eV. Made ten times faster both ways, it raises the growth a few cycles later from 0.1 to 0.36, the most of 27 tried that pile up no residue. Over the last 20 of 200 more cycles the mean growth is 0.38 with that haste, and 0.1 without."}}, "optB88-vdW": {"outcomes": {"50 to 300 °C": "no growth of WSi2", "325 to 425 °C": "self-limited growth, off the film's composition", "450 °C": "self-limited growth, off the film's composition; a dose converts or removes nearly all of the main solid within reach, so the amounts may depend on that assumed depth", "475 to 650 °C": "self-limited growth; a dose converts or removes nearly all of the main solid within reach, so the amounts may depend on that assumed depth"}, "°C": [100, 150, 200, 250, 300, 350, 400], "W in a cycle": [0, 0, 0, 0.016, 0.11, 0.55, 1.9], "Si in a cycle": [0, -0.0052, 0, 0, 0, 0, 0], "W from the precursor alone": [0.013, 0, 0, 0.0078, 0, 0, 0], "still_changing_in_the_last_cycle": "75 and 200 °C", "where_the_layer_swings_from_cycle_to_cycle_so_that_the_last_ones'_mean_is_given": "500 °C", "at_300_°C_where_the_cycles_give_no_growth": {"left_on_each_nm2": {"F*": 16, "I*": 4.8, "H*": 1.6}, "most_limiting_step": "H* + I* → HI*, in the dose and purge of SiH2I2. Its barrier on the bare face is 1.93 eV. Made ten times faster both ways, it raises the growth a few cycles later from 0.11 to 0.3, the most of 23 tried that pile up no residue. Over the last 20 of 200 more cycles the mean growth is 0.3 with that haste, and 0.11 without."}}, "RPBE": {"outcomes": {"50 to 500 °C": "no growth of WSi2", "525 to 650 °C": "self-limited growth, off the film's composition"}, "°C": [100, 150, 200, 250, 300, 350, 400], "W in a cycle": [0, 0, 0, 0.012, 0.033, 0, 0.0054], "Si in a cycle": [0, 0, -0.0084, -0.039, -0.1, 0, 0], "W from the precursor alone": [0, 0, 0, 0.011, 0, 0, 0], "still_changing_in_the_last_cycle": "325 °C", "earlier_cycles_that_did_grow_where_the_last_doesn't,_if_ten_or_more": {"375 °C": 30, "400 °C": 25}, "at_400_°C_where_the_cycles_give_no_growth": {"left_on_each_nm2": {"F*": 4.8, "I*": 1.6, "H*": 0.094}, "most_limiting_step": "SiH2I2* → SiHI2* + H*, in the dose and purge of SiH2I2. Its barrier on the bare face is 0.28 eV. Made ten times faster both ways, it raises the growth a few cycles later from 0.0054 to 0.05, the most of 31 tried that pile up no residue. Over the last 20 of 200 more cycles the mean growth is 0.05 with that haste, and 0.0054 without."}}, "rev-vdW-DF2, if every adsorbate crowds every other": {"50 to 475 °C": "no growth of WSi2", "500 to 650 °C": "etching"}, "rev-vdW-DF2, if a metal atom can join or leave the film with one halogen, as at a kink": {"50 to 275 °C": "no growth of WSi2", "300 to 400 °C": "self-limited growth, off the film's composition", "425 °C": "self-limited growth, off the film's composition; a dose converts or removes nearly all of the main solid within reach, so the amounts may depend on that assumed depth", "450 to 650 °C": "self-limited growth; a dose converts or removes nearly all of the main solid within reach, so the amounts may depend on that assumed depth"}}, "one_simulated_cycle": {"about": "Cycle 7 of rev-vdW-DF2's simulation at 350 °C, on each nm². Only the largest amounts are given.", "doses": [{"dose": "WF6", "gases_given_off_less_taken_up": {"WF6(g)": -0.98, "HI(g)": 0.082, "WF5(g)": 0.061, "H2(g)": 0.057}, "left_after_its_purge": {"F*": 13, "I*": 4.7, "H*": 0.36}, "change_in_solids": {"W(s)": 0.92}}, {"dose": "SiH2I2", "gases_given_off_less_taken_up": {"HI(g)": 1.9, "SiH2I2(g)": -1.6, "SiF4(g)": 0.96, "H2(g)": 0.5, "SiF3I(g)": 0.43, "I2(g)": 0.35, "SiF2(g)": 0.16}, "left_after_its_purge": {"F*": 7.7, "I*": 4.8, "H*": 0.56}, "change_in_solids": {}}]}, "simulated_window_up_to_400_°C": {"rev-vdW-DF2": "none", "r²SCAN+rVV10": "none", "optB88-vdW": "none", "RPBE": "none", "agreement": "No functional has one.", "rev-vdW-DF2, if every adsorbate crowds every other": "none", "rev-vdW-DF2, if the steps whose tops weren't found have no barrier": "none", "rev-vdW-DF2, if a metal atom can join or leave the film with one halogen, as at a kink": "none", "self-limited growth, without the window's other conditions": {"rev-vdW-DF2": "300 to 400 °C", "r²SCAN+rVV10": "375 to 400 °C", "optB88-vdW": "325 to 400 °C", "RPBE": "none"}}}